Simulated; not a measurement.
{"material": "amorphous Al₀.₉La₀.₁O₁.₅ on GaN", "family": "amorphous insulators on GaN and silicon carbide", "design": {"channel": "GaN", "host": "Al", "guest": "La", "share": 0.1, "nitrogen": 0}, "what": "one periodic stack of amorphous Al₀.₉La₀.₁O₁.₅ and GaN(0001), with two interfaces", "formula": "Al45Ga120La5H18N120O84", "method": "Quenched from the melt with the learned potential PET-MAD, and partly relaxed in r²SCAN with the channel's inner planes held. The barriers use this stack's line-up, HSE06 edges for the channel, and dielectric-dependent PBE0 edges for the vibrating glass. The channel is two mirrored halves, whose backs are capped with hydrogen and face each other across a gap.", "check_against_measurements": {"summary": "Barriers for holes were compared with 18 photoemission values from three groups, mostly of simple oxides on GaN. A change of insulator within one group's values was 0.63 eV off, against 1.03 eV for predicting no change, but among the metal oxides alone it was hardly better than predicting no change. Barriers for electrons failed the same check (1.6 eV off, no better than no change), and oxynitrides, the interface's own dipole and the other properties are unchecked.", "properties": {"barrier for holes": {"bar": "missed, with an error in a change of 0.63 eV, where 0.5 was allowed and predicting no change gives 1.03", "least_change_taken_as_resolved": "0.65 eV"}}, "failed": {"barrier for electrons": "an error in a change of 1.63 eV, against a bar of 0.50 and 1.60 for predicting no change"}}, "known_limit": "Against 12 measured cases on GaN and SiC, ten of this method's conduction edges were within about 0.8 eV, as often high as low. MgO's was about 3 eV too low, and that of an oxide of Al and Ti 1.5 eV too high. So a change in the barrier for electrons between insulators was no better than predicting none.", "caveats": ["By our own rule, a cell is partly crystallised if its cations' strongest Bragg peak is over half a perfect crystal's. Glassy ones have 0.15 to 0.4 of it, and some lie between.", "The hybrid's gaps of these glasses can miss those of real films by about 2 eV either way. Silica's is 9.9 eV against a measured 8.9 (Afanas'ev and Stesmans, 2000), and MgO's barriers on GaN are 2.3 eV for holes and 0.1 for electrons, against a measured 1.2 and 2.8 (Supardan and colleagues, 2019)."], "against_photoemission": "This very pair wasn't compared. In the check's Al₂O₃ on GaN, the insulator's conduction edge over the channel's valence edge is 0.13 eV above the median of 3 series of measurements (whose values span 0.8 eV), and the barrier for holes is within 0.1 eV of the median of 2 series of measurements (whose values span 0.8 eV). This design may miss by another amount.", "quench_ps": 13.8, "partly_crystallised": false, "strongest_bragg_peak_of_the_cations": 0.206, "barriers_ev": {"electrons": 2.261, "holes": 1.643}, "r2scan_gap_at_one_k_point_ev": 2.381, "largest_force_left_ev_angstrom": 0.073, "structure_from_learned_potential": {"lattice_angstrom": [[9.567, 5.524, 0.0], [-9.567, 5.524, 0.0], [0.0, 0.0, 45.58]], "sites_fractional": [["Ga", 0.0072, 0.5039, 0.6141], ["Ga", 0.1596, 0.8321, 0.6158], ["Ga", 0.9988, 0.9986, 0.6149], ["Ga", 0.1726, 0.3301, 0.617], ["Ga", 0.3347, 0.666, 0.6138], ["Ga", 0.3411, 0.166, 0.6161], ["Ga", 0.5031, 0.4991, 0.6163], ["Ga", 0.672, 0.8393, 0.615], ["Ga", 0.5019, 0.0014, 0.6143], ["Ga", 0.674, 0.3348, 0.6173], ["Ga", 0.83, 0.6659, 0.6166], ["Ga", 0.8375, 0.169, 0.6145], ["N", 0.1704, 0.6715, 0.6013], ["N", 0.3315, 0.9966, 0.6022], ["N", 0.1708, 0.1623, 0.6022], ["N", 0.3366, 0.4997, 0.6018], ["N", 0.5014, 0.8339, 0.6013], ["N", 0.5061, 0.3336, 0.602], ["N", 0.6651, 0.6682, 0.602], ["N", 0.8358, 0.0034, 0.6004], ["N", 0.6688, 0.1663, 0.6012], ["N", 0.8381, 0.5037, 0.602], ["N", 0.995, 0.8308, 0.6009], ["N", 0.0073, 0.3349, 0.6015], ["Ga", 0.1671, 0.6676, 0.5583], ["Ga", 0.3326, 0.9996, 0.5588], ["Ga", 0.1672, 0.166, 0.559], ["Ga", 0.3338, 0.4993, 0.5588], ["Ga", 0.5005, 0.8335, 0.5584], ["Ga", 0.5011, 0.3333, 0.559], ["Ga", 0.6664, 0.6666, 0.5589], ["Ga", 0.8337, 0.0005, 0.558], ["Ga", 0.6672, 0.167, 0.5585], ["Ga", 0.8335, 0.5006, 0.559], ["Ga", 0.9989, 0.8327, 0.5585], ["Ga", 0.0015, 0.3334, 0.5586], ["N", 0.0, 0.5, 0.5446], ["N", 0.1667, 0.8333, 0.5446], ["N", 0.0, 0.0, 0.5446], ["N", 0.1667, 0.3333, 0.5446], ["N", 0.3333, 0.6667, 0.5446], ["N", 0.3333, 0.1667, 0.5446], ["N", 0.5, 0.5, 0.5446], ["N", 0.6667, 0.8333, 0.5446], ["N", 0.5, 0.0, 0.5446], ["N", 0.6667, 0.3333, 0.5446], ["N", 0.8333, 0.6667, 0.5446], ["N", 0.8333, 0.1667, 0.5446], ["Ga", 0.0, 0.5, 0.5016], ["Ga", 0.1667, 0.8333, 0.5016], ["Ga", 0.0, 0.0, 0.5016], ["Ga", 0.1667, 0.3333, 0.5016], ["Ga", 0.3333, 0.6667, 0.5016], ["Ga", 0.3333, 0.1667, 0.5016], ["Ga", 0.5, 0.5, 0.5016], ["Ga", 0.6667, 0.8333, 0.5016], ["Ga", 0.5, 0.0, 0.5016], ["Ga", 0.6667, 0.3333, 0.5016], ["Ga", 0.8333, 0.6667, 0.5016], ["Ga", 0.8333, 0.1667, 0.5016], ["N", 0.1667, 0.6667, 0.4876], ["N", 0.3333, 1.0, 0.4876], ["N", 0.1667, 0.1667, 0.4876], ["N", 0.3333, 0.5, 0.4876], ["N", 0.5, 0.8333, 0.4876], ["N", 0.5, 0.3333, 0.4876], ["N", 0.6667, 0.6667, 0.4876], ["N", 0.8333, 1.0, 0.4876], ["N", 0.6667, 0.1667, 0.4876], ["N", 0.8333, 0.5, 0.4876], ["N", 0.0, 0.8333, 0.4876], ["N", 1.0, 0.3333, 0.4876], ["Ga", 0.1667, 0.6667, 0.4446], ["Ga", 0.3333, 1.0, 0.4446], ["Ga", 0.1667, 0.1667, 0.4446], ["Ga", 0.3333, 0.5, 0.4446], ["Ga", 0.5, 0.8333, 0.4446], ["Ga", 0.5, 0.3333, 0.4446], ["Ga", 0.6667, 0.6667, 0.4446], ["Ga", 0.8333, 1.0, 0.4446], ["Ga", 0.6667, 0.1667, 0.4446], ["Ga", 0.8333, 0.5, 0.4446], ["Ga", 0.0, 0.8333, 0.4446], ["Ga", 1.0, 0.3333, 0.4446], ["N", 0.0, 0.5, 0.4306], ["N", 0.1667, 0.8333, 0.4306], ["N", 0.0, 0.0, 0.4306], ["N", 0.1667, 0.3333, 0.4306], ["N", 0.3333, 0.6667, 0.4306], ["N", 0.3333, 0.1667, 0.4306], ["N", 0.5, 0.5, 0.4306], ["N", 0.6667, 0.8333, 0.4306], ["N", 0.5, 0.0, 0.4306], ["N", 0.6667, 0.3333, 0.4306], ["N", 0.8333, 0.6667, 0.4306], ["N", 0.8333, 0.1667, 0.4306], ["Ga", 0.0, 0.5, 0.3876], ["Ga", 0.1667, 0.8333, 0.3876], ["Ga", 0.0, 0.0, 0.3876], ["Ga", 0.1667, 0.3333, 0.3876], ["Ga", 0.3333, 0.6667, 0.3876], ["Ga", 0.3333, 0.1667, 0.3876], ["Ga", 0.5, 0.5, 0.3876], ["Ga", 0.6667, 0.8333, 0.3876], ["Ga", 0.5, 0.0, 0.3876], ["Ga", 0.6667, 0.3333, 0.3876], ["Ga", 0.8333, 0.6667, 0.3876], ["Ga", 0.8333, 0.1667, 0.3876], ["N", 0.1667, 0.6667, 0.3736], ["N", 0.3333, 1.0, 0.3736], ["N", 0.1667, 0.1667, 0.3736], ["N", 0.3333, 0.5, 0.3736], ["N", 0.5, 0.8333, 0.3736], ["N", 0.5, 0.3333, 0.3736], ["N", 0.6667, 0.6667, 0.3736], ["N", 0.8333, 1.0, 0.3736], ["N", 0.6667, 0.1667, 0.3736], ["N", 0.8333, 0.5, 0.3736], ["N", 0.0, 0.8333, 0.3736], ["N", 1.0, 0.3333, 0.3736], ["H", 0.3333, 1.0, 0.3512], ["H", 0.1667, 0.1667, 0.3512], ["H", 0.3333, 0.5, 0.3512], ["H", 0.5, 0.8333, 0.3512], ["H", 0.6667, 0.6667, 0.3512], ["H", 0.6667, 0.1667, 0.3512], ["H", 0.8333, 0.5, 0.3512], ["H", 0.0, 0.8333, 0.3512], ["H", 1.0, 0.3333, 0.3512], ["Ga", 0.005, 0.5019, 0.0013], ["Ga", 0.1726, 0.8333, 0.0009], ["Ga", 0.0126, 0.0095, 0.9977], ["Ga", 0.1705, 0.3373, 0.9985], ["Ga", 0.3374, 0.6641, 0.0021], ["Ga", 0.3429, 0.1765, 0.0014], ["Ga", 0.5057, 0.5009, 0.0012], ["Ga", 0.6673, 0.8328, 0.9974], ["Ga", 0.5077, 0.0021, 0.0035], ["Ga", 0.6739, 0.3358, 0.0026], ["Ga", 0.8432, 0.6735, 0.9982], ["Ga", 0.8398, 0.1718, 0.0018], ["N", 0.1714, 0.6674, 0.0146], ["N", 0.3381, 0.0038, 0.0138], ["N", 0.1745, 0.1739, 0.014], ["N", 0.3375, 0.4984, 0.0149], ["N", 0.5034, 0.8322, 0.0147], ["N", 0.5093, 0.3384, 0.0154], ["N", 0.6741, 0.6712, 0.0127], ["N", 0.8375, 0.9995, 0.0114], ["N", 0.6729, 0.1677, 0.016], ["N", 0.84, 0.5058, 0.0141], ["N", 0.0097, 0.8424, 0.0133], ["N", 0.0054, 0.3363, 0.0153], ["Ga", 0.1671, 0.6665, 0.0575], ["Ga", 0.3334, 0.0005, 0.0572], ["Ga", 0.1672, 0.1678, 0.0567], ["Ga", 0.3332, 0.4987, 0.0573], ["Ga", 0.5009, 0.8326, 0.0574], ["Ga", 0.5011, 0.3343, 0.0578], ["Ga", 0.6682, 0.6678, 0.0562], ["Ga", 0.8339, 0.9991, 0.0559], ["Ga", 0.668, 0.1671, 0.0582], ["Ga", 0.8346, 0.5016, 0.057], ["Ga", 0.0011, 0.835, 0.0564], ["Ga", 0.0014, 0.3339, 0.0574], ["N", 0.0, 0.5, 0.071], ["N", 0.1667, 0.8333, 0.071], ["N", 0.0, 0.0, 0.071], ["N", 0.1667, 0.3333, 0.071], ["N", 0.3333, 0.6667, 0.071], ["N", 0.3333, 0.1667, 0.071], ["N", 0.5, 0.5, 0.071], ["N", 0.6667, 0.8333, 0.071], ["N", 0.5, 0.0, 0.071], ["N", 0.6667, 0.3333, 0.071], ["N", 0.8333, 0.6667, 0.071], ["N", 0.8333, 0.1667, 0.071], ["Ga", 0.0, 0.5, 0.114], ["Ga", 0.1667, 0.8333, 0.114], ["Ga", 0.0, 0.0, 0.114], ["Ga", 0.1667, 0.3333, 0.114], ["Ga", 0.3333, 0.6667, 0.114], ["Ga", 0.3333, 0.1667, 0.114], ["Ga", 0.5, 0.5, 0.114], ["Ga", 0.6667, 0.8333, 0.114], ["Ga", 0.5, 0.0, 0.114], ["Ga", 0.6667, 0.3333, 0.114], ["Ga", 0.8333, 0.6667, 0.114], ["Ga", 0.8333, 0.1667, 0.114], ["N", 0.1667, 0.6667, 0.128], ["N", 0.3333, 1.0, 0.128], ["N", 0.1667, 0.1667, 0.128], ["N", 0.3333, 0.5, 0.128], ["N", 0.5, 0.8333, 0.128], ["N", 0.5, 0.3333, 0.128], ["N", 0.6667, 0.6667, 0.128], ["N", 0.8333, 1.0, 0.128], ["N", 0.6667, 0.1667, 0.128], ["N", 0.8333, 0.5, 0.128], ["N", 0.0, 0.8333, 0.128], ["N", 1.0, 0.3333, 0.128], ["Ga", 0.1667, 0.6667, 0.1709], ["Ga", 0.3333, 1.0, 0.1709], ["Ga", 0.1667, 0.1667, 0.1709], ["Ga", 0.3333, 0.5, 0.1709], ["Ga", 0.5, 0.8333, 0.1709], ["Ga", 0.5, 0.3333, 0.1709], ["Ga", 0.6667, 0.6667, 0.1709], ["Ga", 0.8333, 1.0, 0.1709], ["Ga", 0.6667, 0.1667, 0.1709], ["Ga", 0.8333, 0.5, 0.1709], ["Ga", 0.0, 0.8333, 0.1709], ["Ga", 1.0, 0.3333, 0.1709], ["N", 0.0, 0.5, 0.185], ["N", 0.1667, 0.8333, 0.185], ["N", 0.0, 0.0, 0.185], ["N", 0.1667, 0.3333, 0.185], ["N", 0.3333, 0.6667, 0.185], ["N", 0.3333, 0.1667, 0.185], ["N", 0.5, 0.5, 0.185], ["N", 0.6667, 0.8333, 0.185], ["N", 0.5, 0.0, 0.185], ["N", 0.6667, 0.3333, 0.185], ["N", 0.8333, 0.6667, 0.185], ["N", 0.8333, 0.1667, 0.185], ["Ga", 0.0, 0.5, 0.2279], ["Ga", 0.1667, 0.8333, 0.2279], ["Ga", 0.0, 0.0, 0.2279], ["Ga", 0.1667, 0.3333, 0.2279], ["Ga", 0.3333, 0.6667, 0.2279], ["Ga", 0.3333, 0.1667, 0.2279], ["Ga", 0.5, 0.5, 0.2279], ["Ga", 0.6667, 0.8333, 0.2279], ["Ga", 0.5, 0.0, 0.2279], ["Ga", 0.6667, 0.3333, 0.2279], ["Ga", 0.8333, 0.6667, 0.2279], ["Ga", 0.8333, 0.1667, 0.2279], ["N", 0.1667, 0.6667, 0.242], ["N", 0.3333, 1.0, 0.242], ["N", 0.1667, 0.1667, 0.242], ["N", 0.3333, 0.5, 0.242], ["N", 0.5, 0.8333, 0.242], ["N", 0.5, 0.3333, 0.242], ["N", 0.6667, 0.6667, 0.242], ["N", 0.8333, 1.0, 0.242], ["N", 0.6667, 0.1667, 0.242], ["N", 0.8333, 0.5, 0.242], ["N", 0.0, 0.8333, 0.242], ["N", 1.0, 0.3333, 0.242], ["H", 0.3333, 1.0, 0.2643], ["H", 0.1667, 0.1667, 0.2643], ["H", 0.3333, 0.5, 0.2643], ["H", 0.5, 0.8333, 0.2643], ["H", 0.6667, 0.6667, 0.2643], ["H", 0.6667, 0.1667, 0.2643], ["H", 0.8333, 0.5, 0.2643], ["H", 0.0, 0.8333, 0.2643], ["H", 1.0, 0.3333, 0.2643], ["Al", 0.6845, 0.1566, 0.8411], ["O", 0.6945, 0.6475, 0.7908], ["O", 0.0049, 0.487, 0.9599], ["O", 0.1489, 0.3473, 0.9584], ["Al", 0.5696, 0.8375, 0.8448], ["Al", 0.5357, 0.5389, 0.81], ["Al", 0.5218, 0.1772, 0.9411], ["O", 0.5137, 0.4759, 0.657], ["O", 0.0254, 0.6877, 0.9041], ["Al", 0.4619, 0.098, 0.6799], ["O", 0.5353, 0.155, 0.7786], ["O", 0.7034, 0.5072, 0.7061], ["O", 0.0319, 0.495, 0.6547], ["O", 0.5357, 0.7296, 0.8115], ["O", 0.998, 0.6405, 0.7666], ["La", 0.1907, 0.0448, 0.7375], ["O", 0.1913, 0.6898, 0.7054], ["Al", 0.9673, 0.1487, 0.9397], ["Al", 0.8435, 0.0294, 0.6745], ["Al", 0.0849, 0.9898, 0.8441], ["O", 0.4545, 0.5383, 0.9109], ["O", 0.356, 0.0383, 0.8151], ["O", 0.3633, 0.6754, 0.7514], ["O", 0.4515, 0.8353, 0.9188], ["O", 0.8194, 0.1888, 0.8649], ["O", 0.7174, 0.9012, 0.8657], ["O", 0.0953, 0.9277, 0.9174], ["O", 0.1862, 0.8122, 0.9594], ["O", 0.7374, 0.0177, 0.7071], ["Al", 0.5998, 0.3933, 0.8488], ["O", 0.0232, 0.2331, 0.9062], ["O", 0.026, 0.5493, 0.8515], ["O", 0.8071, 0.8199, 0.7009], ["O", 0.5398, 0.3681, 0.8123], ["Al", 0.4113, 0.5288, 0.8729], ["O", 0.9887, 0.1042, 0.7041], ["O", 0.1533, 0.527, 0.7962], ["O", 0.5395, 0.9845, 0.8423], ["O", 0.2448, 0.0468, 0.8652], ["O", 0.023, 0.8141, 0.8538], ["Al", 0.6781, 0.2949, 0.8946], ["O", 0.0684, 0.9697, 0.8067], ["O", 0.9555, 0.9716, 0.7555], ["O", 0.7487, 0.4551, 0.87], ["O", 0.5293, 0.6098, 0.7055], ["Al", 0.689, 0.8073, 0.7884], ["O", 0.5889, 0.1789, 0.709], ["O", 0.854, 0.3958, 0.9098], ["O", 0.0568, 0.0666, 0.9581], ["O", 0.6173, 0.8168, 0.9571], ["Al", 0.8739, 0.3432, 0.6686], ["O", 0.3275, 0.6365, 0.9612], ["O", 0.0359, 0.8316, 0.7077], ["O", 0.7758, 0.2778, 0.8135], ["Al", 0.0247, 0.7662, 0.9375], ["O", 0.3411, 0.6816, 0.6553], ["O", 0.0769, 0.2215, 0.8015], ["O", 0.3749, 0.2068, 0.9611], ["O", 0.2176, 0.3228, 0.655], ["O", 0.6371, 0.1401, 0.9176], ["Al", 0.936, 0.8273, 0.6755], ["O", 0.4688, 0.8213, 0.7052], ["La", 0.0375, 0.4603, 0.7453], ["Al", 0.7131, 0.3615, 0.7162], ["O", 0.6763, 0.8171, 0.7498], ["Al", 0.438, 0.3792, 0.93], ["Al", 0.3491, 0.8274, 0.7321], ["Al", 0.3899, 0.0204, 0.8529], ["O", 0.6814, 0.3082, 0.963], ["Al", 0.6496, 0.598, 0.6826], ["O", 0.4253, 0.6927, 0.8648], ["O", 0.866, 0.1837, 0.6557], ["O", 0.7178, 0.3281, 0.6554], ["Al", 0.2281, 0.321, 0.7796], ["Al", 0.1646, 0.5037, 0.9431], ["O", 0.289, 0.8506, 0.8741], ["Al", 0.3276, 0.7284, 0.89], ["Al", 0.8381, 0.9549, 0.7271], ["O", 0.2475, 0.3847, 0.8642], ["O", 0.5145, 0.9487, 0.7521], ["O", 0.356, 0.0354, 0.926], ["La", 0.1043, 0.7308, 0.8099], ["O", 0.3454, 0.7982, 0.8031], ["O", 0.3239, 0.9683, 0.7019], ["O", 0.7437, 0.4063, 0.7545], ["Al", 0.3607, 0.3219, 0.671], ["Al", 0.4161, 0.9616, 0.7833], ["O", 0.1441, 0.4308, 0.7003], ["O", 0.2739, 0.242, 0.9138], ["Al", 0.2231, 0.0866, 0.9347], ["Al", 0.9715, 0.0412, 0.7918], ["Al", 0.1341, 0.8608, 0.8841], ["O", 0.4943, 0.505, 0.9608], ["O", 0.8736, 0.3789, 0.7055], ["Al", 0.1687, 0.8217, 0.6898], ["O", 0.5529, 0.3227, 0.916], ["Al", 0.1582, 0.2355, 0.886], ["Al", 0.1883, 0.5695, 0.6776], ["O", 0.5609, 0.2106, 0.86], ["O", 0.8557, 0.1953, 0.9609], ["Al", 0.5005, 0.8375, 0.6682], ["O", 0.9529, 0.9721, 0.6543], ["O", 0.4905, 0.9872, 0.6558], ["O", 0.1434, 0.3111, 0.747], ["O", 0.8043, 0.0158, 0.9199], ["Al", 0.7176, 0.2665, 0.7773], ["O", 0.107, 0.8202, 0.6549], ["O", 0.6679, 0.8782, 0.655], ["O", 0.2903, 0.2549, 0.7056], ["Al", 0.3549, 0.8913, 0.9419], ["Al", 0.8514, 0.0566, 0.8807], ["Al", 0.3408, 0.6413, 0.7906], ["O", 0.2672, 0.8959, 0.7583], ["Al", 0.8418, 0.3412, 0.946], ["Al", 0.483, 0.6493, 0.9433], ["O", 0.3911, 0.1833, 0.6576], ["Al", 0.4272, 0.2038, 0.7965], ["O", 0.7878, 0.1916, 0.7544], ["O", 0.3685, 0.4845, 0.7937], ["La", 0.8238, 0.66, 0.7465], ["Al", 0.1394, 0.2747, 0.7085], ["Al", 0.6537, 0.0782, 0.7307], ["O", 0.8817, 0.6972, 0.9597], ["La", 0.0334, 0.3587, 0.8355], ["Al", 0.5171, 0.7225, 0.7288], ["O", 0.8002, 0.9658, 0.8039], ["O", 0.5123, 0.0034, 0.9626], ["O", 0.3074, 0.2174, 0.775], ["O", 0.5365, 0.5162, 0.8508], ["O", 0.8033, 0.6742, 0.6569], ["O", 0.2096, 0.5797, 0.9087], ["Al", 0.634, 0.9759, 0.9317], ["O", 0.0247, 0.0905, 0.8641], ["Al", 0.9283, 0.5376, 0.8825]]}, "structure_after_r2scan": {"lattice_angstrom": [[9.567, 5.524, 0.0], [-9.567, 5.524, 0.0], [0.0, 0.0, 45.58]], "sites_fractional": [["Ga", 0.0032, 0.5022, 0.6139], ["Ga", 0.1572, 0.8306, 0.615], ["Ga", 0.9947, 0.9965, 0.6153], ["Ga", 0.169, 0.329, 0.6162], ["Ga", 0.3308, 0.6638, 0.6135], ["Ga", 0.3373, 0.1649, 0.6162], ["Ga", 0.4995, 0.4972, 0.6163], ["Ga", 0.6679, 0.8375, 0.6152], ["Ga", 0.4988, 0.9999, 0.6142], ["Ga", 0.6705, 0.3334, 0.6169], ["Ga", 0.8268, 0.6646, 0.6166], ["Ga", 0.8342, 0.1677, 0.6146], ["N", 0.167, 0.6691, 0.6009], ["N", 0.3295, 0.9964, 0.602], ["N", 0.167, 0.1598, 0.6021], ["N", 0.334, 0.4987, 0.6014], ["N", 0.4979, 0.8324, 0.6012], ["N", 0.5028, 0.3321, 0.6018], ["N", 0.6619, 0.6669, 0.6019], ["N", 0.8324, 0.002, 0.6005], ["N", 0.6659, 0.1646, 0.6011], ["N", 0.835, 0.5028, 0.6018], ["N", 0.9915, 0.83, 0.6007], ["N", 0.0035, 0.3333, 0.6013], ["Ga", 0.1666, 0.6673, 0.5582], ["Ga", 0.3325, 0.9998, 0.5588], ["Ga", 0.1667, 0.1654, 0.5591], ["Ga", 0.3337, 0.4994, 0.5587], ["Ga", 0.5001, 0.8334, 0.5584], ["Ga", 0.5007, 0.3333, 0.559], ["Ga", 0.666, 0.6666, 0.559], ["Ga", 0.8334, 0.0004, 0.5583], ["Ga", 0.6668, 0.1668, 0.5586], ["Ga", 0.8332, 0.5008, 0.559], ["Ga", 0.9982, 0.8327, 0.5586], ["Ga", 0.0009, 0.3331, 0.5586], ["N", 0.0, 0.5, 0.5446], ["N", 0.1667, 0.8333, 0.5446], ["N", 0.0, 0.0, 0.5446], ["N", 0.1667, 0.3333, 0.5446], ["N", 0.3333, 0.6667, 0.5446], ["N", 0.3333, 0.1667, 0.5446], ["N", 0.5, 0.5, 0.5446], ["N", 0.6667, 0.8333, 0.5446], ["N", 0.5, 0.0, 0.5446], ["N", 0.6667, 0.3333, 0.5446], ["N", 0.8333, 0.6667, 0.5446], ["N", 0.8333, 0.1667, 0.5446], ["Ga", 0.0, 0.5, 0.5016], ["Ga", 0.1667, 0.8333, 0.5016], ["Ga", 0.0, 0.0, 0.5016], ["Ga", 0.1667, 0.3333, 0.5016], ["Ga", 0.3333, 0.6667, 0.5016], ["Ga", 0.3333, 0.1667, 0.5016], ["Ga", 0.5, 0.5, 0.5016], ["Ga", 0.6667, 0.8333, 0.5016], ["Ga", 0.5, 0.0, 0.5016], ["Ga", 0.6667, 0.3333, 0.5016], ["Ga", 0.8333, 0.6667, 0.5016], ["Ga", 0.8333, 0.1667, 0.5016], ["N", 0.1667, 0.6667, 0.4876], ["N", 0.3333, 1.0, 0.4876], ["N", 0.1667, 0.1667, 0.4876], ["N", 0.3333, 0.5, 0.4876], ["N", 0.5, 0.8333, 0.4876], ["N", 0.5, 0.3333, 0.4876], ["N", 0.6667, 0.6667, 0.4876], ["N", 0.8333, 1.0, 0.4876], ["N", 0.6667, 0.1667, 0.4876], ["N", 0.8333, 0.5, 0.4876], ["N", 0.0, 0.8333, 0.4876], ["N", 1.0, 0.3333, 0.4876], ["Ga", 0.1667, 0.6667, 0.4446], ["Ga", 0.3333, 1.0, 0.4446], ["Ga", 0.1667, 0.1667, 0.4446], ["Ga", 0.3333, 0.5, 0.4446], ["Ga", 0.5, 0.8333, 0.4446], ["Ga", 0.5, 0.3333, 0.4446], ["Ga", 0.6667, 0.6667, 0.4446], ["Ga", 0.8333, 1.0, 0.4446], ["Ga", 0.6667, 0.1667, 0.4446], ["Ga", 0.8333, 0.5, 0.4446], ["Ga", 0.0, 0.8333, 0.4446], ["Ga", 1.0, 0.3333, 0.4446], ["N", 0.0, 0.5, 0.4306], ["N", 0.1667, 0.8333, 0.4306], ["N", 0.0, 0.0, 0.4306], ["N", 0.1667, 0.3333, 0.4306], ["N", 0.3333, 0.6667, 0.4306], ["N", 0.3333, 0.1667, 0.4306], ["N", 0.5, 0.5, 0.4306], ["N", 0.6667, 0.8333, 0.4306], ["N", 0.5, 0.0, 0.4306], ["N", 0.6667, 0.3333, 0.4306], ["N", 0.8333, 0.6667, 0.4306], ["N", 0.8333, 0.1667, 0.4306], ["Ga", 0.0, 0.5, 0.3876], ["Ga", 0.1667, 0.8333, 0.3876], ["Ga", 0.0, 0.0, 0.3876], ["Ga", 0.1667, 0.3333, 0.3876], ["Ga", 0.3333, 0.6667, 0.3876], ["Ga", 0.3333, 0.1667, 0.3876], ["Ga", 0.5, 0.5, 0.3876], ["Ga", 0.6667, 0.8333, 0.3876], ["Ga", 0.5, 0.0, 0.3876], ["Ga", 0.6667, 0.3333, 0.3876], ["Ga", 0.8333, 0.6667, 0.3876], ["Ga", 0.8333, 0.1667, 0.3876], ["N", 0.1667, 0.6667, 0.3736], ["N", 0.3333, 1.0, 0.3736], ["N", 0.1667, 0.1667, 0.3736], ["N", 0.3333, 0.5, 0.3736], ["N", 0.5, 0.8333, 0.3736], ["N", 0.5, 0.3333, 0.3736], ["N", 0.6667, 0.6667, 0.3736], ["N", 0.8333, 1.0, 0.3736], ["N", 0.6667, 0.1667, 0.3736], ["N", 0.8333, 0.5, 0.3736], ["N", 0.0, 0.8333, 0.3736], ["N", 1.0, 0.3333, 0.3736], ["H", 0.3333, 1.0, 0.3512], ["H", 0.1667, 0.1667, 0.3512], ["H", 0.3333, 0.5, 0.3512], ["H", 0.5, 0.8333, 0.3512], ["H", 0.6667, 0.6667, 0.3512], ["H", 0.6667, 0.1667, 0.3512], ["H", 0.8333, 0.5, 0.3512], ["H", 0.0, 0.8333, 0.3512], ["H", 1.0, 0.3333, 0.3512], ["Ga", 0.9973, 0.4935, 0.9983], ["Ga", 0.1641, 0.8287, 0.0012], ["Ga", 0.0047, 0.0086, 0.9982], ["Ga", 0.1725, 0.3414, 0.9987], ["Ga", 0.3322, 0.6664, 0.0016], ["Ga", 0.3356, 0.1723, 0.0015], ["Ga", 0.5009, 0.5019, 0.0008], ["Ga", 0.6614, 0.8308, 0.9971], ["Ga", 0.5043, 0.0005, 0.0035], ["Ga", 0.6676, 0.3338, 0.0023], ["Ga", 0.8366, 0.6705, 0.9985], ["Ga", 0.8329, 0.1664, 0.0017], ["N", 0.1616, 0.6607, 0.0142], ["N", 0.3331, 0.0004, 0.0137], ["N", 0.1694, 0.1728, 0.014], ["N", 0.3367, 0.5037, 0.0154], ["N", 0.5012, 0.8327, 0.0153], ["N", 0.5028, 0.3368, 0.0149], ["N", 0.6697, 0.6702, 0.0129], ["N", 0.8311, 0.9963, 0.0122], ["N", 0.6689, 0.167, 0.0161], ["N", 0.8361, 0.5022, 0.0134], ["N", 0.0036, 0.8409, 0.0134], ["N", 0.0009, 0.3315, 0.0142], ["Ga", 0.1655, 0.665, 0.057], ["Ga", 0.3328, 1.0, 0.0571], ["Ga", 0.1664, 0.1678, 0.0566], ["Ga", 0.3335, 0.5, 0.0573], ["Ga", 0.5008, 0.8325, 0.0574], ["Ga", 0.5004, 0.3344, 0.0575], ["Ga", 0.6673, 0.6677, 0.0561], ["Ga", 0.8326, 0.9984, 0.0561], ["Ga", 0.6674, 0.1669, 0.0581], ["Ga", 0.8347, 0.5011, 0.0565], ["Ga", 0.0002, 0.8348, 0.0564], ["Ga", 0.0009, 0.3337, 0.0568], ["N", 0.0, 0.5, 0.071], ["N", 0.1667, 0.8333, 0.071], ["N", 0.0, 0.0, 0.071], ["N", 0.1667, 0.3333, 0.071], ["N", 0.3333, 0.6667, 0.071], ["N", 0.3333, 0.1667, 0.071], ["N", 0.5, 0.5, 0.071], ["N", 0.6667, 0.8333, 0.071], ["N", 0.5, 0.0, 0.071], ["N", 0.6667, 0.3333, 0.071], ["N", 0.8333, 0.6667, 0.071], ["N", 0.8333, 0.1667, 0.071], ["Ga", 0.0, 0.5, 0.114], ["Ga", 0.1667, 0.8333, 0.114], ["Ga", 0.0, 0.0, 0.114], ["Ga", 0.1667, 0.3333, 0.114], ["Ga", 0.3333, 0.6667, 0.114], ["Ga", 0.3333, 0.1667, 0.114], ["Ga", 0.5, 0.5, 0.114], ["Ga", 0.6667, 0.8333, 0.114], ["Ga", 0.5, 0.0, 0.114], ["Ga", 0.6667, 0.3333, 0.114], ["Ga", 0.8333, 0.6667, 0.114], ["Ga", 0.8333, 0.1667, 0.114], ["N", 0.1667, 0.6667, 0.128], ["N", 0.3333, 1.0, 0.128], ["N", 0.1667, 0.1667, 0.128], ["N", 0.3333, 0.5, 0.128], ["N", 0.5, 0.8333, 0.128], ["N", 0.5, 0.3333, 0.128], ["N", 0.6667, 0.6667, 0.128], ["N", 0.8333, 1.0, 0.128], ["N", 0.6667, 0.1667, 0.128], ["N", 0.8333, 0.5, 0.128], ["N", 0.0, 0.8333, 0.128], ["N", 1.0, 0.3333, 0.128], ["Ga", 0.1667, 0.6667, 0.1709], ["Ga", 0.3333, 1.0, 0.1709], ["Ga", 0.1667, 0.1667, 0.1709], ["Ga", 0.3333, 0.5, 0.1709], ["Ga", 0.5, 0.8333, 0.1709], ["Ga", 0.5, 0.3333, 0.1709], ["Ga", 0.6667, 0.6667, 0.1709], ["Ga", 0.8333, 1.0, 0.1709], ["Ga", 0.6667, 0.1667, 0.1709], ["Ga", 0.8333, 0.5, 0.1709], ["Ga", 0.0, 0.8333, 0.1709], ["Ga", 1.0, 0.3333, 0.1709], ["N", 0.0, 0.5, 0.185], ["N", 0.1667, 0.8333, 0.185], ["N", 0.0, 0.0, 0.185], ["N", 0.1667, 0.3333, 0.185], ["N", 0.3333, 0.6667, 0.185], ["N", 0.3333, 0.1667, 0.185], ["N", 0.5, 0.5, 0.185], ["N", 0.6667, 0.8333, 0.185], ["N", 0.5, 0.0, 0.185], ["N", 0.6667, 0.3333, 0.185], ["N", 0.8333, 0.6667, 0.185], ["N", 0.8333, 0.1667, 0.185], ["Ga", 0.0, 0.5, 0.2279], ["Ga", 0.1667, 0.8333, 0.2279], ["Ga", 0.0, 0.0, 0.2279], ["Ga", 0.1667, 0.3333, 0.2279], ["Ga", 0.3333, 0.6667, 0.2279], ["Ga", 0.3333, 0.1667, 0.2279], ["Ga", 0.5, 0.5, 0.2279], ["Ga", 0.6667, 0.8333, 0.2279], ["Ga", 0.5, 0.0, 0.2279], ["Ga", 0.6667, 0.3333, 0.2279], ["Ga", 0.8333, 0.6667, 0.2279], ["Ga", 0.8333, 0.1667, 0.2279], ["N", 0.1667, 0.6667, 0.242], ["N", 0.3333, 1.0, 0.242], ["N", 0.1667, 0.1667, 0.242], ["N", 0.3333, 0.5, 0.242], ["N", 0.5, 0.8333, 0.242], ["N", 0.5, 0.3333, 0.242], ["N", 0.6667, 0.6667, 0.242], ["N", 0.8333, 1.0, 0.242], ["N", 0.6667, 0.1667, 0.242], ["N", 0.8333, 0.5, 0.242], ["N", 0.0, 0.8333, 0.242], ["N", 1.0, 0.3333, 0.242], ["H", 0.3333, 1.0, 0.2643], ["H", 0.1667, 0.1667, 0.2643], ["H", 0.3333, 0.5, 0.2643], ["H", 0.5, 0.8333, 0.2643], ["H", 0.6667, 0.6667, 0.2643], ["H", 0.6667, 0.1667, 0.2643], ["H", 0.8333, 0.5, 0.2643], ["H", 0.0, 0.8333, 0.2643], ["H", 1.0, 0.3333, 0.2643], ["Al", 0.6567, 0.1464, 0.8417], ["O", 0.6631, 0.634, 0.7918], ["O", 0.974, 0.4432, 0.9577], ["O", 0.1979, 0.3885, 0.9603], ["Al", 0.5282, 0.8185, 0.8434], ["Al", 0.5024, 0.5251, 0.8103], ["Al", 0.4998, 0.1627, 0.942], ["O", 0.5043, 0.4737, 0.6569], ["O", 0.0049, 0.6785, 0.9049], ["Al", 0.449, 0.0918, 0.6797], ["O", 0.5056, 0.1459, 0.7777], ["O", 0.6912, 0.5006, 0.7052], ["O", 0.0238, 0.4917, 0.6544], ["O", 0.5019, 0.716, 0.8101], ["O", 0.972, 0.6361, 0.768], ["La", 0.169, 0.0356, 0.7367], ["O", 0.1764, 0.684, 0.7047], ["Al", 0.9285, 0.1142, 0.9383], ["Al", 0.8335, 0.0284, 0.6751], ["Al", 0.0581, 0.9824, 0.8472], ["O", 0.427, 0.5305, 0.9113], ["O", 0.3307, 0.0272, 0.8154], ["O", 0.3388, 0.6648, 0.7509], ["O", 0.4478, 0.8342, 0.9162], ["O", 0.7966, 0.1637, 0.8622], ["O", 0.6784, 0.864, 0.8623], ["O", 0.0772, 0.9195, 0.9185], ["O", 0.1663, 0.8023, 0.9603], ["O", 0.7216, 0.0106, 0.7074], ["Al", 0.5696, 0.3845, 0.8489], ["O", 0.0253, 0.2669, 0.9158], ["O", 0.9922, 0.5417, 0.851], ["O", 0.7869, 0.8067, 0.7014], ["O", 0.5101, 0.3561, 0.8125], ["Al", 0.3783, 0.5169, 0.8737], ["O", 0.9735, 0.0953, 0.7046], ["O", 0.1274, 0.5209, 0.7959], ["O", 0.512, 0.9741, 0.8433], ["O", 0.2209, 0.0364, 0.8661], ["O", 0.9924, 0.8062, 0.8564], ["Al", 0.6492, 0.297, 0.8953], ["O", 0.0388, 0.9629, 0.8099], ["O", 0.9336, 0.9608, 0.7562], ["O", 0.7171, 0.4557, 0.8707], ["O", 0.5112, 0.5967, 0.706], ["Al", 0.6604, 0.7951, 0.7888], ["O", 0.5763, 0.1728, 0.7083], ["O", 0.829, 0.3886, 0.908], ["O", 0.0317, 0.0608, 0.9583], ["O", 0.6203, 0.8217, 0.956], ["Al", 0.8661, 0.3417, 0.669], ["O", 0.3427, 0.6921, 0.9615], ["O", 0.0237, 0.8287, 0.7062], ["O", 0.7427, 0.2685, 0.8141], ["Al", 0.0092, 0.7577, 0.9385], ["O", 0.3327, 0.6773, 0.655], ["O", 0.0468, 0.2115, 0.8017], ["O", 0.3555, 0.1962, 0.9608], ["O", 0.2109, 0.3217, 0.6541], ["O", 0.6319, 0.146, 0.9188], ["Al", 0.9184, 0.8222, 0.676], ["O", 0.4527, 0.8107, 0.7051], ["La", 0.0284, 0.4654, 0.7451], ["Al", 0.6988, 0.3549, 0.7161], ["O", 0.6527, 0.8045, 0.7498], ["Al", 0.4108, 0.374, 0.932], ["Al", 0.3325, 0.8235, 0.731], ["Al", 0.3622, 0.0081, 0.8533], ["O", 0.6593, 0.2946, 0.9631], ["Al", 0.638, 0.595, 0.683], ["O", 0.3875, 0.676, 0.8632], ["O", 0.8579, 0.1818, 0.6559], ["O", 0.7124, 0.3262, 0.6547], ["Al", 0.1994, 0.3078, 0.7802], ["Al", 0.1123, 0.4405, 0.9355], ["O", 0.2629, 0.8386, 0.8738], ["Al", 0.3078, 0.7227, 0.8906], ["Al", 0.8155, 0.9416, 0.7277], ["O", 0.2106, 0.3746, 0.8659], ["O", 0.4938, 0.9417, 0.7517], ["O", 0.3401, 0.0119, 0.9279], ["La", 0.0791, 0.7257, 0.8111], ["O", 0.3205, 0.7906, 0.8025], ["O", 0.312, 0.9602, 0.7013], ["O", 0.7165, 0.3968, 0.7544], ["Al", 0.35, 0.3199, 0.6714], ["Al", 0.3911, 0.9528, 0.7826], ["O", 0.1315, 0.4248, 0.6996], ["O", 0.2505, 0.2296, 0.914], ["Al", 0.2158, 0.0748, 0.9335], ["Al", 0.9443, 0.0298, 0.7926], ["Al", 0.1108, 0.8493, 0.8853], ["O", 0.4883, 0.5122, 0.9606], ["O", 0.861, 0.3755, 0.7058], ["Al", 0.1556, 0.8164, 0.6887], ["O", 0.523, 0.3111, 0.9173], ["Al", 0.1286, 0.2339, 0.8896], ["Al", 0.1791, 0.5652, 0.6773], ["O", 0.539, 0.2046, 0.861], ["O", 0.8212, 0.1606, 0.96], ["Al", 0.4911, 0.8337, 0.6685], ["O", 0.9409, 0.9676, 0.6546], ["O", 0.4816, 0.9833, 0.6556], ["O", 0.1218, 0.3057, 0.7472], ["O", 0.7851, 0.0077, 0.9148], ["Al", 0.689, 0.2574, 0.7775], ["O", 0.1029, 0.816, 0.6534], ["O", 0.6583, 0.8749, 0.655], ["O", 0.2729, 0.2485, 0.7054], ["Al", 0.3411, 0.8573, 0.9454], ["Al", 0.8075, 0.0188, 0.8756], ["Al", 0.3154, 0.6331, 0.7904], ["O", 0.2457, 0.8878, 0.7569], ["Al", 0.8036, 0.306, 0.9427], ["Al", 0.4688, 0.6541, 0.943], ["O", 0.3818, 0.1808, 0.6576], ["Al", 0.3979, 0.1914, 0.797], ["O", 0.7642, 0.1858, 0.7551], ["O", 0.3371, 0.4715, 0.7938], ["La", 0.7925, 0.644, 0.7479], ["Al", 0.1226, 0.2687, 0.7093], ["Al", 0.6362, 0.0704, 0.731], ["O", 0.8644, 0.6877, 0.9597], ["La", 0.0036, 0.353, 0.8345], ["Al", 0.4929, 0.7072, 0.7289], ["O", 0.7713, 0.9553, 0.8032], ["O", 0.5039, 0.9959, 0.9625], ["O", 0.2756, 0.2023, 0.7758], ["O", 0.4984, 0.5002, 0.8507], ["O", 0.7928, 0.6709, 0.6566], ["O", 0.194, 0.5761, 0.9103], ["Al", 0.621, 0.9721, 0.9326], ["O", 0.996, 0.0809, 0.8697], ["Al", 0.8984, 0.5352, 0.8823]]}, "definitions": "The barrier for holes is the channel's valence edge less the insulator's, and that for electrons is the insulator's conduction edge less the channel's. By our own rule, the glass's valence edge passes over one filled level for every 20 anions, which in oxides usually puts it 0.2 to 0.7 eV under the highest, and with nitrogen can put it further. Its conduction edge passes over up to as many empty levels that are spread over fewer than ten atoms.", "run_times": ["r²SCAN and HSE06 on the channel's crystal (4 atoms): 11 s on 16 vCPUs (Intel Xeon).", "melt, quench and vibrations of the glass with PET-MAD, 6 runs (120 atoms): 2,777 to 2,895 s each on 4 vCPUs (AMD EPYC).", "r²SCAN relaxation of the glass in the DFT code, 6 runs (120 atoms): 106 to 367 s each on 16 vCPUs (AMD EPYC, Intel Xeon).", "levels of the glass in the DFT code, once with HSE06 and twice with dielectric-dependent PBE0, 6 runs (120 atoms): 172 to 497 s each on 16 vCPUs (AMD EPYC, Intel Xeon).", "melt and quench of the insulator on the channel with PET-MAD, 10 runs (302 atoms): 1,543 to 2,186 s each on 16 vCPUs (AMD EPYC).", "r²SCAN relaxation of the stack in the DFT code, 10 runs (392 atoms): 462 to 1,140 s each on 16 vCPUs (AMD EPYC, Intel Xeon)."]}